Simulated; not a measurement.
{"formula": "MoO3", "space_group": "Pna2_1", "property": "point defect", "of": {"defect": "Nb on Mo's site"}, "method": {"name": "HSE06 supercell at one k-point, with the atoms held where r²SCAN left them after a search in PBEsol, and corrected for its size", "program": "VASP 6.6.1, with our DFT code for the band gap and the permittivities, and pydefect 0.10.1 for the correction"}, "notes": ["Charges from +3 to −1 were calculated, in a supercell of 64 atoms whose images lie 10.6 Å apart. There, at one mean-value k-point, away from Γ, VASP relaxed 16 defect structures with PBEsol, and then, with r²SCAN, the best at each charge that the defect held. A relaxation stops, often at its first step in the second functional, once it is predicted to gain under 4 meV more in the first or 8 meV in the second, and that gain is counted. One that runs out of steps may have up to 50 meV left. The size correction (after Kumagai and Oba) uses a static permittivity of 10 to 125 by axis.", "Where Nb has a partly filled d or f shell, its levels are less sure, since its structures and spins come from semilocal functionals, and a hybrid too can misplace such a shell.", "Only the nearest neighbours are listed, so longer bonds may be left out.", "In such a compound of Mo, HSE06's gap may be too wide as well as too narrow, and the levels' depths err with it.", "The remaining notes are on the crystal's structure and ground state.", "The gap in r²SCAN is typically 20 to 30% too narrow, by our tests."], "caution": "Some of these results are doubtful; see the notes after them.", "structure": {"cell": {"a": 5.587, "b": 5.423, "c": 7.163}, "sites": [["Mo", "4a", 0.0834, 0.006, 0], ["O", "4a", 0.0083, 0.9309, 0.2479], ["O", "4a", 0.1987, 0.2867, 0.4594], ["O", "4a", 0.2488, 0.271, 0.0362]], "relaxed_in": "r²SCAN", "starting_structure": "a calculated one from the Materials Project"}, "values": {"host_band_gap_eV": 3.08, "stable_charges": null, "transition_levels": [{"charges": "+2/-1", "above_valence_band_eV": null, "below_conduction_band_eV": null}]}, "ground_state": {"method": "r²SCAN", "program": "our DFT code", "energy_above_hull_meV_per_atom": 0, "magnetic_order": "none"}, "notes_on_the_results": {"notes": ["VASP then ran HSE06 on six of the defect's structures and on the perfect cell, with the atoms held. Those are the states that were stable in r²SCAN or might become so, with any other spin that lay lowest in PBEsol but that neither of the two could hold, and the hybrid hasn't tested any other charge. The valence-band top is the perfect cell's highest level, moved by r²SCAN's step from its k-point to the true top, and the gap of 3.1 eV is HSE06's by our DFT code.", "The study in r²SCAN has these doubts. The closed shell at a charge of +1 came out unstable beside a stable open one, from whose structure it wasn't started. So a lower form or spin of it may have been missed, and its energy and levels aren't settled. That charge may be the lowest in mid-gap, so the energy there isn't settled. The hybrid ran only on its structures, so a level beside a charge of +1 isn't settled here either.", "As the Fermi level rises through the gap, the defect's charge seems to go from +2 to −1. (+2/−1) isn't settled, and came out 1.46 eV above the valence-band top and 1.62 eV below the conduction-band bottom. It takes more than one electron at once (negative U), and there the charge +1 lies 0.41 eV higher and 0 lies 0.68 eV higher.", "Counting from the valence-band top, the study from r²SCAN's energies, in the same gap, has (+3/+2) at 0.05 eV; (+2/−1) at 1.33 eV. Not all of that study's levels are settled.", "At a charge of −1, it has 4 O at 1.82 to 2.01 Å, where Mo had 4 O at 1.73 to 1.91 Å. At a charge of +2, with one unpaired electron and 92% of the atoms' spin on two O, it has 6 O at 1.87 to 2.20 Å, where Mo had 4 O at 1.73 to 1.91 Å, and lies 0.7 Å off the site, and one O atom has moved 1.1 Å off its site, and two O have formed a bond of 1.34 Å.", "At a charge of +3, HSE06 leaves a force of 1.5 eV/Å, net of any in the perfect cell, on an atom of a localised state that misses being stable by 0.49 eV, so that state might gain up to some tenths of an eV by relaxing.", "The remaining notes are on the crystal's structure and ground state.", "The crystal's relaxation began in space group Pc with 16 atoms in the primitive cell, and ended within 0.03 Å of the higher symmetry of space group Pna2_1."], "on_the_method": {"known_error": "Only two deep acceptors' levels were checked, which were 0.06 and 0.13 eV deeper than measured."}}, "run_times": {"this_property": ["Our DFT code, r²SCAN single point (16 atoms, 48 k-points): 7 s on 4 vCPUs (AMD EPYC).", "Our DFT code, HSE06 single point with band energies (16 atoms, 54 k-points, bands at 3 k-points): 83 s on 16 vCPUs (AMD EPYC).", "Our DFT code, r²SCAN single point with band energies (16 atoms, 96 k-points, bands at 4 k-points): 16 s on 4 vCPUs (AMD EPYC).", "Our DFT code, r²SCAN DFPT Γ-point phonons, permittivity and Born charges with their ground state (16 atoms, 72 k-points, further k-points of its own for the field's response): 53 s on 16 vCPUs (AMD EPYC).", "Our DFT code, r²SCAN DFPT Γ-point phonons with their ground state (16 atoms, 280 k-points): 2.0 min on 16 vCPUs (AMD EPYC).", "pydefect, finite-size charge corrections, 30 runs: 2 to 3 s each on 4 vCPUs (AMD EPYC), summing to 76 s.", "Its runs, timed or not, include those on the perfect crystal, and the semilocal search for the defect's structures."]}}